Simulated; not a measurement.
{"property": "core-level binding energies and their shifts (XPS)", "surface": "amorphous HfO₂ with 6.7 OH per nm²", "species": "BH3 (borane), adsorbed whole. Its B is bonded to 1 O of the surface; 2 of its H are each bonded to 1 Hf of the surface.", "structure_from": "r²SCAN+rVV10 in our DFT code relaxed it, after a search with a learned potential. It's the lowest structure found in which the adsorbate stays whole, and its reactions, which may lead lower, weren't searched for. In that functional it lies at -1.96 eV from the clean slab and the free adsorbate.", "series": ["Core levels after adsorption of compounds of B on amorphous HfO₂ with 6.7 OH per nm², changing the ligands", "Core levels after adsorption of the compounds MH3 on amorphous HfO₂ with 6.7 OH per nm², changing the central atom M", "Core levels after adsorption of BH3 on hydroxylated amorphous oxides, changing the oxide"], "slab": "The slab was cut from a glass that the learned potential PET-MAD-S 1.6 quenched from the melt, and that r²SCAN+rVV10 relaxed to zero stress. Its lower part is held, and carries three split water molecules. That potential placed the water, and annealed the slab, and r²SCAN+rVV10 then chose among several forms. Here its cell has 63 O, 28 Hf, 17 H and B in all, on 1.19 nm², which makes 0.84 of the added species per nm². This is one patch of 1.2 nm² of one glass, whose sites differ from each other and from other patches'.", "definition": "A binding energy is the energy that takes one electron out of that atom's core shell, with the other electrons relaxed and the nuclei held, as in the main line of an X-ray photoelectron spectrum (XPS). It counts from the clean face's vacuum level, with the substrate's own lines held where they are on the clean face, as spectra are aligned in practice. A measured spectrum counts from the sample's Fermi level, and so lies several eV lower, so it's the distances between the lines here, the substrate's included, that compare with one. A shift is this line less the other, so that a positive one is a higher binding energy. Its initial-state part is the change in the depth of the shell's Kohn–Sham level without a hole, and its final-state part is the rest, which is negative where the hole is better screened. Satellites, multiplets and vibrations are left out.", "method": "Plane-wave PAW DFT in VASP 6.6.1, in r²SCAN, HSE06 and PBEsol, all on that one structure, with a cutoff of 450 eV, real-space projectors, Gaussian smearing of 0.05 eV, the Γ point, and the Coulomb kernel cut off across the vacuum. The PAW files are O, Hf_sv_GW, H and B. Each energy is the difference of two self-consistent total energies, with and without the hole (ΔSCF). The hole is spherical and has no spin, and the rest of the core is frozen. The runs have no spin. The electron leaves the slab. Our own classical correction turns the thin slab, with a hole in every cell, into a thick solid with one hole. It treats the hole as a charge in a layered dielectric (after Komsa and Pasquarello, Phys. Rev. Lett. 110, 095505, 2013), whose permittivity is the slab's own answer to a field in r²SCAN. With a hole the bands' fillings are held, with few or no empty bands, so VASP's warnings of too few bands and of their order are expected. The energy is minimised until a step gains under 3 meV, or for at most 16 steps (twice, if those still gain over 30), in PBEsol from the ground state's orbitals, and then in each other functional from the last one's. That aims at the state which grows out of the ground state, though where the hole pulls an empty level down, electrons can drift into it. Charges are Bader's, from critic2, and count the hole's own. They're only a rough guide to a shift, since a hole makes its atom's basin swell, and the border between two atoms of one element moves easily. So a species' gain of Bader electrons overstates what the hole draws from the slab, most of all where its atom is bonded to the surface. A bond here is a distance within about 0.4 Å of the sum of two covalent radii.", "scale": "The calculation gives only differences, so each functional is made to match one measured line of each element, which no shift depends on: B 1s at 199.98 eV in BCl3 gas (as given by Beach, 1985); O 1s at 539.9 eV in H2O gas (as given by Ozaki et al., 2016); Hf 4f7/2 at 14.2 eV from the Fermi level in hafnium (as given by the X-Ray Data Booklet), with HSE06 made to match r²SCAN on HfCl4 gas instead. ", "known_errors": "Our lab check was on OH, water and small molecules on oxides, half of them on TiO₂. r²SCAN missed 14 measured shifts between two lines of one element in one sample by 0.30 eV on average, or 11% of their mean size (HSE06 by 0.31 eV and PBEsol by 0.29 eV), and by 1.1 at most, and had the right sign in 14 of the 14 of 0.2 eV or more. It missed 4 distances between lines of unlike elements by 0.34 eV on average, or 0.16% (HSE06 by 0.26 eV and PBEsol by 0.53 eV), and by 0.5 at most. That met our own marks. It had no case like this one, with such a species on this sort of substrate, so these values' errors may be larger. A transition metal's own line in a compound is less sure: r²SCAN missed 6 measured shifts of Ti, Cr, Fe and Co between gases by 0.45 eV on average, or 18% (HSE06 by 0.30 eV). The scale of Hf is set in a metallic crystal, and carries over to other materials less well. On such scales r²SCAN's binding energies of gases were off from measurements by -0.1 to +0.1 eV for Sn, -1.2 to -0.3 eV for Ti, -1.1 to -0.3 eV for Cr, +0.3 to +0.4 eV for Fe and +0.2 to +0.9 eV for Co (at most 0.3%), and no other element was tested. A distance between such a line and another element's has that error too, and shifts between like compounds should be surer. On the molecules by which we chose the PAW files, r²SCAN's shifts differed on average from those of all-electron PySCF, whose whole core relaxes, by 0.10 eV for B (3%; 5 molecules; 0.12 eV in the final-state part alone), 0.03 eV for O (2%; 8 molecules; 0.05 eV in the final-state part alone) and 0.04 eV for Hf (2%; 3 molecules; 0.25 eV in the final-state part alone). In tests on a few insulators and semiconductors, a line moved by 0.03 eV on average and 0.16 at most with the holes twice as far apart, at the same coverage (21 holes, in PBEsol); by 0.03 eV on average and 0.10 at most with a thicker slab (9 holes, in PBEsol); by 0.01 eV on average and 0.08 at most with a finer k-mesh (15 holes, in PBEsol); by 0.03 eV on average and 0.13 at most with a cutoff of 600 eV and exact projectors (9 holes, in r²SCAN). Between our thin slabs of one compound, the distance of the substrate's own lines from each other varies by up to about 0.4 eV (0.7 in SrTiO₃). No shift of a surface species from a free molecule was checked against measurements, and such a one also has the error of the face's vacuum level. The lines are for this coverage, and include the field of the species in the other cells. In three PBEsol tests outside metals, a quarter of the coverage moved a line by 0.14 to 0.37 eV, or 14 to 27% of the species' change to the vacuum level. A line also depends on its structure: bonds 0.02 Å shorter moved one molecule's Hf 4f by 0.22 eV.", "substrate": {"about": "Its own lines are of a hole on one atom near the clean slab's middle, which is only 6 Å under its outermost atoms, moved by their initial-state shifts to the mean of that element's atoms there.", "binding_energy_eV": {"Hf 4f7/2": {"r²SCAN": 20.53, "HSE06": 20.5, "PBEsol": 20.19}, "O 1s": {"r²SCAN": 534.35, "HSE06": 534.35, "PBEsol": 534.51}}, "standard_deviation_of_those_atoms'_levels_in_r²SCAN_eV": {"Hf": 0.2, "O": 0.3}, "electronic_permittivity_in_the_slab's_middle_in_r²SCAN": 4.4, "change_of_the_vacuum_level_from_the_clean_face's_in_r²SCAN_eV": 0.18}, "lines": [{"line": "B 1s", "atom": "B1", "which_is": "B in BH3, bonded to 3 H, and to O of the surface", "atoms_like_it_with_itself": 1, "bond_lengths_ang": {"H": [1.21, 1.24, 1.25], "surface O": [1.51]}, "height_over_the_clean_face's_outermost_heavy_atom_ang": -2.1, "binding_energy_eV": {"r²SCAN": 194.01, "HSE06": 193.88, "PBEsol": 194.15}, "shifts": [{"from": "free BH3's B bonded to 3 H", "eV": {"r²SCAN": -3.83, "HSE06": -3.8, "PBEsol": -4.04}, "initial-state_part_in_r²SCAN_eV": -0.73, "final-state_part_in_r²SCAN_eV": -3.1}], "in_r²SCAN": {"bader_charge_without_and_with_the_hole_e": [1.92, 0.41], "species'_gain_of_bader_electrons_with_the_hole": 0.54, "correction_for_the_hole's_images_already_included_eV": 2.47}}, {"line": "O 1s", "atom": "O2", "which_is": "surface O bonded to 3 Hf, and to B of the species", "atoms_like_it_with_itself": 1, "bond_lengths_ang": {"Hf": [2.11, 2.21, 2.38], "species B": [1.51]}, "height_over_the_clean_face's_outermost_heavy_atom_ang": -3.6, "binding_energy_eV": {"r²SCAN": 535.83, "HSE06": 535.83, "PBEsol": 535.92}, "shifts": [{"from": "the substrate's own line", "eV": {"r²SCAN": 1.48, "HSE06": 1.48, "PBEsol": 1.4}, "initial-state_part_in_r²SCAN_eV": 1.08, "final-state_part_in_r²SCAN_eV": 0.4}], "in_r²SCAN": {"bader_charge_without_and_with_the_hole_e": [-1.46, -0.87], "correction_for_the_hole's_images_already_included_eV": 2.36}}, {"line": "Hf 4f7/2", "atom": "Hf3", "which_is": "surface Hf bonded to 6 O and H", "atoms_like_it_with_itself": 2, "bond_lengths_ang": {"O": [1.99, 2.01, 2.1, 2.11, 2.17, 2.19], "H": [2.23]}, "height_over_the_clean_face's_outermost_heavy_atom_ang": -3.8, "binding_energy_eV": {"r²SCAN": 20.53, "HSE06": 20.5, "PBEsol": 20.17}, "shifts": [{"from": "the substrate's own line", "eV": {"r²SCAN": 0.0, "HSE06": 0.01, "PBEsol": -0.01}, "initial-state_part_in_r²SCAN_eV": -0.06, "final-state_part_in_r²SCAN_eV": 0.06}], "in_r²SCAN": {"bader_charge_without_and_with_the_hole_e": [2.58, 2.71], "range_of_the_like_atoms'_initial-state_shifts_from_this_one_eV": [0.0, 0.18], "correction_for_the_hole's_images_already_included_eV": 2.31}}], "agreement_of_the_functionals": {"shifts_whose_sign_they_agree_on": 2, "shifts_whose_sign_they_disagree_on": 0, "other_shifts_within_0.1_eV_of_zero_in_one_or_more": 1, "their_mean_span": "0.11 eV, or 6% of the shifts' mean size"}, "clean_face's_top_atoms'_binding_energies_in_r²SCAN_eV": ["O bonded to H and 2 Hf, 2.6 Å deep: 535.39", "O bonded to H and 2 Hf, 1.3 Å deep: 536.52", "Hf bonded to 6 O, 3.3 Å deep: 20.79", "O bonded to H and Hf, 1.5 Å deep: 535.20", "Hf bonded to 7 O, 3.3 Å deep: 20.74", "O bonded to 3 Hf, 3.4 Å deep: 534.43", "O bonded to 4 Hf, 3.5 Å deep: 533.94", "O bonded to 4 Hf, 3.2 Å deep: 534.44"], "structure": {"about": "In Å, with z along the outward normal. The atoms with lines are numbered, and the rest of the species and the slab's nearest atoms follow.", "cell_ang": [[11.045, 0.0, 0.0], [-0.301, 10.819, 0.0], [0.0, 0.0, 23.0]], "atoms": ["B1 0.00 0.00 0.00", "O2 -0.19 0.29 -1.47", "Hf3 1.85 0.80 -1.74", "H 1.22 -0.06 0.22", "H -0.52 -1.03 0.38", "H -0.42 0.97 0.66", "H -2.20 -1.16 0.97", "O 3.46 0.68 -0.58", "O 1.85 0.67 -3.74", "O 1.04 2.50 -0.81", "O 2.56 -1.21 -2.16", "O 3.02 2.50 -2.46", "Hf -0.97 -1.26 -2.84", "Hf -1.02 2.44 -0.92", "H -2.67 0.65 -1.56", "O -2.61 1.10 -0.64", "O -1.92 -2.49 -1.41", "O -3.16 -1.31 0.95", "O -2.62 -0.05 -2.80", "H -2.38 2.95 1.22", "O -1.85 3.46 0.58", "O -0.71 0.12 -4.43", "O -1.63 2.51 -2.89", "O 0.42 -2.61 -2.12", "H -2.78 0.99 2.61", "Hf 4.51 -1.04 -1.29", "Hf 4.56 2.46 -1.02", "Hf 2.45 2.48 -4.56", "O -3.46 1.42 2.09", "O 4.68 -0.38 -3.25"]}, "run_times": ["the ground state of a slab in VASP, in PBEsol and then r²SCAN and then HSE06, with its answer to a field (109 atoms): 1,882 s on 16 vCPUs (AMD EPYC).", "a core hole of a slab in VASP, in PBEsol and then r²SCAN and then HSE06, 3 runs (109 atoms): 1,326 to 1,507 s each on 16 vCPUs (AMD EPYC, Intel Xeon)."]}